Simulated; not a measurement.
{"formula": "Sc2CoNi", "space_group": "P4/mmm", "property": "electric field gradients and quadrupole couplings", "method": {"name": "r²SCAN", "program": "our DFT code", "known_error": "In our tests on 74 crystals, none a known magnet or with a U, 83 quadrupole couplings lay typically 10% from the measured ones, but small ones can be far off, and in four salts with nearly degenerate d orbitals Fe's Mössbauer splittings were mostly 1.6 to 3 times too large."}, "notes": ["The gradients are for atoms at rest. Vzz is the tensor's principal value of largest size. A coupling is the size of eQVzz/h, for the isotope's tabulated quadrupole moment Q (Stone, IAEA, INDC(NDS)-0833, 2021).", "The gradient at Ni is less sure than the known error says. In our repeats of gradients over 0.3 × 10²¹ V/m² that passed our other checks, our DFT code's and VASP's sizes differed by over a quarter at 17 of 48 sites of Ni and 12 of 44 of Ir, against 4% of all others.", "The gradients are those of the magnetic state, whose order, uneven filling of the orbitals or slight distortion can give a site a gradient or an asymmetry that the structure's symmetry forbids. Where it makes a site's atoms differ, the largest is given. An NQR line leaves out the hyperfine field of that order, which would split it.", "The remaining notes are on the crystal's structure and ground state.", "r²SCAN puts the magnetic metals Cr, Fe and Co too low in energy beside many of their compounds, so one that has been made can seem unstable, most of all where that element is among its competing phases.", "r²SCAN can give a metal moments that are too large, or that the real one lacks, and can choose the wrong order."], "caution": "Some of these results are doubtful; see the notes after them.", "values": {"sites": {"Sc": {"Vzz_1e21_V_per_m2": 0.5, "asymmetry": 0.32, "Vzz_axis": "at right angles to c", "isotope": "45Sc", "quadrupole_coupling_size_MHz": 2.65, "highest_NQR_line_MHz": 0.561}, "Co": {"Vzz_1e21_V_per_m2": -1.6, "asymmetry": 0.0, "isotope": "59Co", "quadrupole_coupling_size_MHz": 16.2, "highest_NQR_line_MHz": 3.48}, "Ni": {"Vzz_1e21_V_per_m2": -0.01}}}, "structure": {"cell": {"a": 4.439, "c": 3.179}, "sites": [["Sc", "2e", 0, 0.5, 0.5], ["Co", "1a", 0, 0, 0], ["Ni", "1c", 0.5, 0.5, 0]], "relaxed_in": "r²SCAN", "starting_structure": "a calculated one from the Alexandria database"}, "ground_state": {"method": "r²SCAN", "program": "our DFT code", "energy_above_hull_meV_per_atom": 6, "magnetic_order": "ferromagnetic"}, "notes_on_the_results": {"notes": ["At Co and Ni, a coarser mesh of k-points may change the gradient by up to a quarter, or by 0.04 × 10²¹ V/m² where it is small.", "At Ni the asymmetry comes out as 0.00, and 61Ni's coupling and highest NQR line as 0.042 and 0.021 MHz. Only Vzz is given as a value, and it shows only that the gradient is near zero, since in a metal so small a one may be mostly the k-mesh's noise.", "The remaining notes are on the crystal's structure and ground state.", "The crystal lies 6 meV per atom above another structure of this formula, one from Alexandria in space group P4/mmm too but with its atoms arranged differently."]}, "run_times": {"this_property": ["Our DFT code, r²SCAN single point with electric field gradients, 2 runs (4 atoms, spin-polarised): 58 s (6,084 k-points) and 97 s (15,552 k-points) on 16 vCPUs (Intel Xeon)."]}}